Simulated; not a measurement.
{"formula": "Rh2Ir2Cu", "space_group": "P-3m1", "property": "Mössbauer parameters", "of": {"nucleus": "193Ir"}, "method": {"name": "r²SCAN", "program": "dft", "known_error": "These runs use's own PAW data, which differ from the ground state's."}, "notes": ["Spin–orbit coupling is left out, which can move the gradients at and beside Ir. In our tests it moved some heavy elements' by next to nothing, and Bi's in Bi₂Se₃ by over half."], "structure": {"cell": {"a": 2.698, "c": 10.821}, "sites": [["Rh", "2d", "1/3", "2/3", 0.1945], ["Ir", "2d", "1/3", "2/3", 0.6025], ["Cu", "1a", 0, 0, 0]], "relaxed_in": "r²SCAN", "starting_structure": "a calculated one from the Alexandria database"}, "values": {"sites": {"Ir": {"isomer_shift_mm_per_s": 0.24, "quadrupole_splitting_mm_per_s": 0.46, "Vzz_1e21_V_per_m2": 3.0, "asymmetry": 0, "Vzz_axis": "along c"}}}, "ground_state": {"method": "r²SCAN", "program": "dft", "energy_above_hull_meV_per_atom": 76, "magnetic_order": "none", "kind_of_order_is_decided_in_this_method": false}, "notes_on_the_results": {"notes": ["The parameters are for atoms at rest. Velocities are for the γ ray of 73 keV. The splitting has the sign of eQVzz, for the ground level's tabulated quadrupole moment Q of +751 mb (Stone, IAEA, INDC(NDS)-0833, 2021).", "By Löwdin's projections in the DFT code, Ir's d orbitals hold 7.84 electrons, and dxy + dx²−y² − (dxz + dyz)/2 − dz² is 0.00, with z along the axis of Vzz. These counts move charge from anions to cations, so they compare only between sites with like neighbours, and to about 0.03 electron. A positive imbalance makes Vzz more positive, but uneven p orbitals, which aren't counted, often outweigh it.", "The isomer shift is against Ir metal, from the density at the nucleus by a straight line that is fitted to the measured shifts of 7 sites. So few sites make the known error itself unsure, and five of them are complex ions, which we calculated in salts of our own choice."]}, "run_times": {"this_property": ["r²SCAN single point with electric field gradients (5 atoms, 7,200 k-points): 68 s on 4 vCPUs (Intel Xeon).", "r²SCAN single point with electric field gradients on a coarser k-mesh as a check (5 atoms, 3,174 k-points): 37 s on 4 vCPUs (Intel Xeon).", "r²SCAN single point (5 atoms, 1,620 k-points): 23 s on 4 vCPUs (Intel Xeon).", "Together these used 8.5 vCPU-minutes."]}}